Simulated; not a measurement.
{"formula": "La2RhIrGa", "space_group": "P4/nmm", "property": "Bader charges", "method": {"name": "r²SCAN, with Bader's analysis of the density", "program": "our DFT code", "known_error": "In our tests on over 100 crystals, our DFT code's and VASP's mean charges of an element differed by 0.01 e in the median, and by about 0.3 e at most, in perchlorates, where our DFT code's match a calculation with all the electrons."}, "notes": ["A Bader charge is not an oxidation state: in a salt it's usually smaller, and in an alloy it also counts how the atoms share the space.", "Our own script averages the atoms' charges, and gives any maximum of the density on a bond between two like atoms of a non-metal or metalloid to those atoms.", "Electrons between the atoms, as in an electride, count as an atom's unless the density has a maximum there.", "The values leave out spin–orbit coupling."], "values": {"mean_charges_e": {"La": 1.45, "Rh": -0.84, "Ir": -1.75, "Ga": -0.3}, "mean_basin_volumes_Å3": {"La": 23.4, "Rh": 19.5, "Ir": 33.6, "Ga": 21.3}}, "structure": {"origin_choice": 2, "cell": {"a": 4.278, "c": 13.254}, "sites": [["La", "2c", 0.25, 0.25, 0.179], ["La", "2c", 0.25, 0.25, 0.6035], ["Rh", "2a", 0.75, 0.25, 0], ["Ir", "2c", 0.25, 0.25, 0.3817], ["Ga", "2c", 0.25, 0.25, 0.9029]], "relaxed_in": "r²SCAN", "starting_structure": "a calculated one from the Alexandria database"}, "ground_state": {"method": "r²SCAN", "program": "our DFT code", "energy_above_hull_meV_per_atom": 42, "magnetic_order": "none"}, "run_times": {"this_property": ["Our DFT code, r²SCAN single point with Bader charges (10 atoms, 384 k-points): 30 s on 4 vCPUs (AMD EPYC)."]}}